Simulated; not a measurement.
{"formula": "Fr2KAl3F12", "space_group": "R-3m", "property": "band gap", "method": {"name": "HSE06, without phonons or spin–orbit coupling, but for the values that name the coupling", "program": "dft"}, "notes": ["The change that spin–orbit coupling makes to the gap is from HSE06 made self-consistent with it.", "Coordinates of k are in the reciprocal axes of the conventional cell.", "The remaining notes are on the crystal's structure and ground state.", "Nearly all the compounds of Fr from which the hull is built are copies of like elements' compounds, so a missing competing phase is likelier than usual."], "structure": {"cell": {"a": 7.084, "c": 19.149}, "sites": [["Fr", "6c", 0, 0, 0.3829], ["K", "3a", 0, 0, 0], ["Al", "9d", 0.5, 0, 0.5], ["F", "18h", 0.1241, 0.8759, 0.1617], ["F", "18h", 0.1576, 0.8424, 0.7418]], "relaxed_in": "r²SCAN", "starting_structure": "a guess, made by putting other elements into another crystal's structure, with its cell estimated from like compounds, by learned potentials and a fit to DFT's volumes"}, "values": {"band_gap_eV": 8.98, "gap_type": "indirect, but nearly direct", "valence_top_at": "zone-boundary point k = (0, 0, 1.5)", "conduction_bottom_at": "Γ", "least_direct_gap_eV": 8.99, "least_direct_gap_at": "Γ", "band_gap_with_spin_orbit_eV": 8.87, "gap_type_with_spin_orbit": "direct, or nearly so", "least_direct_gap_with_spin_orbit_eV": 8.87}, "ground_state": {"method": "r²SCAN", "program": "dft", "energy_above_hull_meV_per_atom": 0, "band_gap_eV": 7.72, "band_gap_with_spin_orbit_eV": 7.68, "magnetic_order": "none"}, "notes_on_the_results": {"on_the_method": {"known_error": "In our tests on 19 halides to which it gave over 6 eV, HSE06 was 2 eV narrower than the measured gap on average."}}, "run_times": {"this_property": ["HSE06 single point with band energies, 2 runs (18 atoms): 9 s (16 k-points, bands at 1 k-point) and 15 s (25 k-points, bands at 3 k-points) on 16 vCPUs (AMD EPYC).", "HSE06+SOC single point with band energies (18 atoms, 16 k-points, bands at 1 k-point): 3.6 min on 32 vCPUs (AMD EPYC).", "Together these used 2.0 vCPU-hours."]}}